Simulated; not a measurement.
{"formula": "BaSrSnO4", "space_group": "Cmcm", "property": "elastic stiffness", "method": {"name": "r²SCAN, from the stresses under strains of about 1% with the atoms relaxed, at 0 K", "program": "dft", "known_error": "In our tests of r²SCAN on semiconductors and insulators without moments, the bulk modulus was typically 6% from the measured one (167 crystals), and the shear modulus 4%, mostly too high (57)."}, "notes": ["The constants are the independent ones, in Voigt's notation, with x along a and y in the plane of a and b.", "The first three moduli are a polycrystal's, as Hill's means of Reuss's and Voigt's bounds, and they give the sound speeds and the Debye temperature. The hydrostatic bulk modulus is a single crystal's, in the limit of zero pressure. The minimum conductivity is Cahill's estimate of what vibrations alone would carry in the same solid fully disordered, at high temperature, and isn't the crystal's.", "An elastically stable crystal can still have unstable vibrations.", "The values leave out spin–orbit coupling.", "The remaining notes are on the crystal's structure and ground state.", "The gap in r²SCAN is typically 20 to 30% too narrow, by our tests."], "structure": {"cell": {"a": 5.811, "b": 12.981, "c": 5.814}, "sites": [["Ba", "4c", 0, 0.1009, 0.25], ["Sr", "4c", 0, 0.3935, 0.25], ["Sn", "4c", 0, 0.7478, 0.25], ["O", "4c", 0, 0.5872, 0.25], ["O", "4c", 0, 0.9057, 0.25], ["O", "8d", 0.25, 0.25, 0]], "relaxed_in": "r²SCAN", "starting_structure": "a calculated one from the Alexandria database"}, "values": {"bulk_modulus_GPa": 117, "shear_modulus_GPa": 60.9, "young_modulus_GPa": 156, "poisson_ratio": 0.28, "elastically_stable": true, "elastic_constants_GPa": {"C11": 200, "C12": 75.7, "C13": 68.5, "C22": 219, "C23": 75.7, "C33": 200, "C44": 51.6, "C55": 80.8, "C66": 45.6}, "density_g_per_cm3": 6.17, "hydrostatic_bulk_modulus_GPa": 117, "bulk_modulus_bounds_GPa": [117, 118], "shear_modulus_bounds_GPa": [59.7, 62.2], "universal_anisotropy_index": 0.22, "bulk_over_shear_modulus": 1.93, "young_moduli_along_x_y_z_GPa": [163, 176, 164], "linear_compressibilities_along_x_y_z_per_TPa": [3.03, 2.47, 3.02], "longitudinal_sound_speed_km_per_s": 5.67, "transverse_sound_speed_km_per_s": 3.14, "mean_sound_speed_km_per_s": 3.5, "debye_temperature_K": 416, "minimum_lattice_thermal_conductivity_W_per_m_K": 1.1}, "ground_state": {"method": "r²SCAN", "program": "dft", "energy_above_hull_meV_per_atom": 18, "magnetic_order": "none"}, "run_times": {"this_property": ["r²SCAN relaxation in a fixed cell for the elastic constants, 7 runs (14 atoms, 96 k-points): from 8 s (3 steps) to 18 s (6 steps) on 16 vCPUs (AMD EPYC), summing to 91 s."]}}